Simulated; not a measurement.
{"formula": "La3Mg3Ga8", "space_group": "Immm", "property": "orbital make-up of the electronic states", "method": {"name": "r²SCAN, with Löwdin's projections of the states", "program": "our DFT code", "known_error": "In our tests on 61 crystals, our DFT code and VASP agreed within 0.05 eV on a centre and 1 point on a share nine times in ten, but another choice of orbitals often changes a share by 10 to 60% of itself, and typically moves a centre by 0.1 eV, or by 0.3 for an early metal's d and 0.7 for a metal's p."}, "notes": ["Our DFT code projects the states on free atoms' orbitals, made orthogonal by Löwdin's method, and our own script averages over energy, so counts and shares are approximate.", "A shell's centre is the mean energy of the middle 80% of its filled states, over all its element's atoms, and its marks are the means around their 10% and 90% points. Its count includes its share of the bonds, so a formally empty shell has one too.", "Energies are from the Fermi level, and states are counted down to −12 eV, or −17 for La 5d, Ga 4s and Ga 4p. A shell may have gaps between its marks, so its centre is a mean and needn't be a level. Weight in a distant band can pull a mark far out, and the centre too.", "Densities of states are of both spins, and are converged to about 5%, except beside narrow peaks and in dips. Those at the Fermi level are averaged over about 0.1 eV, so beside a steep edge they take in its tail.", "The rest of the states lies in shells that aren't named, such as most elements' outer s, or in no orbital, as between the atoms. Most metals' empty p shells aren't projected on, so their neighbours' counts and shares take in part of that weight.", "The d shell of La is wide enough to take in part of the neighbours' states, so its weight in the filled states and at the Fermi level can be too high.", "The f shell of La is empty in the free atom, so its count is mixed in from other states, and its weight in the filled states and at the Fermi level depends much on the projection."], "values": {"filled_shells": {"La 5d": {"electrons_per_atom": 2.4, "centre_eV": -2.33, "lower_mark_eV": -6.9, "upper_mark_eV": -0.3}, "La 4f": {"electrons_per_atom": 0.2, "centre_eV": -1.6, "lower_mark_eV": -4.6, "upper_mark_eV": -0.2}, "Ga 4s": {"electrons_per_atom": 1.1, "centre_eV": -6.63, "lower_mark_eV": -9.1, "upper_mark_eV": -2.7}, "Ga 4p": {"electrons_per_atom": 2.3, "centre_eV": -2.93, "lower_mark_eV": -7.1, "upper_mark_eV": -0.8}}, "states_at_the_fermi_level_per_eV_per_atom": 0.38, "mean_states_per_eV_per_atom_in_ranges_from_the_fermi_level": {"−1.5 to 0 eV": 0.4, "−0.3 to 0 eV": 0.41, "0 to 0.3 eV": 0.33, "0 to 1.5 eV": 0.54}, "shares_at_the_fermi_level_percent": {"La 5d": 43, "Ga 4p": 36, "Ga 4s": 5, "La 4f": 4, "the rest": 11}, "states_at_the_fermi_level_per_eV_per_atom_of_its_element": {"La 5d": 0.76, "La 4f": 0.074, "Ga 4s": 0.033, "Ga 4p": 0.24}}, "structure": {"cell": {"a": 4.399, "b": 9.79, "c": 13.929}, "sites": [["La", "2a", 0, 0, 0], ["La", "4i", 0, 0, 0.2991], ["Mg", "2d", 0.5, 0, 0.5], ["Mg", "4h", 0, 0.2114, 0.5], ["Ga", "8l", 0, 0.2768, 0.1439], ["Ga", "8l", 0, 0.3667, 0.3371]], "relaxed_in": "r²SCAN", "starting_structure": "a calculated one from the Alexandria database"}, "ground_state": {"method": "r²SCAN", "program": "our DFT code", "energy_above_hull_meV_per_atom": 24, "magnetic_order": "none"}, "notes_on_the_results": {"notes": ["Within 1.5 eV of the Fermi level the density of states, per eV and atom and averaged over about 0.1 eV, is highest (0.81) at +1.25 eV. Within 1.5 eV of the Fermi level it is lowest (0.28) at −0.60 eV."]}, "run_times": {"this_property": ["Our DFT code, r²SCAN single point with density of states (14 atoms, 9×9×9 k-mesh, 16×16×16 k-mesh for the density of states): 2.0 min on 16 vCPUs (AMD EPYC)."]}}